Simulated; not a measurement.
{"formula": "NbVB4", "space_group": "Immm", "property": "optical response and colour of a metal", "method": {"name": "r²SCAN", "program": "dft", "known_error": "In our tests on 21 metals, its reflectance near 633 nm missed the measured one by 4 percentage points in the median, but by 19 to 28 in copper, TiN and AuAl₂, and in an earlier test by 38 in VN."}, "notes": ["The spectrum is that of independent particles, without local fields or spin–orbit coupling. The free electrons' damping isn't calculated, but taken as 0.1 eV. The transitions between bands are smeared by 0.1 eV, and their lifetimes, which would smooth peaks and dips, are left out.", "A reflectance is a flat surface's at normal incidence, and the colour is that of its mirror reflection in daylight. They and ε are means over polarisations. The film is free-standing and has that mean ε, and the sunlight is AM1.5G. The sphere is far smaller than the wavelength, and a value for a range is a mean over photon energy.", "These are the figures of the magnetic order that is given, and can change much with that order. The plasma energy and colour can be far off if the moments are false.", "The lowest plasmon is taken as the first energy at which ε₁ rises through zero with an ε₂ under 2, or under 5 if that zero is sharp. The strongest peak of energy loss can lie far higher. Over 8 eV ε₁ often grazes zero, so the plasmon can be many eV wide, and another zero could have counted. Its energy hasn't been tested against measurement.", "The remaining notes are on the crystal's structure and ground state.", "r²SCAN can give a metal moments that are too large, or that the real one lacks, and can choose the wrong order."], "caution": "The crystal's structure or ground state is in some doubt; see the notes after the results.", "values": {"unscreened_plasma_energy_of_free_electrons_eV": 4.85, "polarisation_of_plasmon_and_onset": "along c", "lowest_plasmon_eV": 23.5, "interband_onset_eV": null, "reflectance_percent": {"450 nm": 44, "550 nm": 63, "633 nm": 71, "650 nm": 71}, "permittivity_at_633_nm": {"ε1": -14, "ε2": 18}, "interband_ε2": {"0.5 eV": 126, "0.75 eV": 84, "1 eV": 62, "1.25 eV": 43, "1.5 eV": 31, "2 eV": 17, "3 eV": 10, "5 eV": 9.4}, "plasmonic_quality_−ε1/ε2_at_633_nm": 0.78, "colour_CIELAB": {"L*": 83, "a*": 1, "b*": 17, "C*": 17}, "sunlight_absorbed_by_an_opaque_piece_percent": 32, "daylight_through_a_10_nm_film_percent": 29, "width_of_hyperbolic_range_eV": null, "absorption_of_a_small_sphere_in_water_um2_per_um3": {"400 to 700 nm": 20, "700 to 1350 nm": 3.1}, "mean_interband_ε2_from_800_to_2500_nm": 66}, "structure": {"cell": {"a": 3.047, "b": 5.277, "c": 6.432}, "sites": [["Nb", "2a", 0, 0, 0], ["V", "2c", 0.5, 0.5, 0], ["B", "8l", 0, 0.3335, 0.2471]], "relaxed_in": "r²SCAN", "starting_structure": "a calculated one from the Alexandria database"}, "ground_state": {"method": "r²SCAN", "program": "dft", "energy_above_hull_meV_per_atom": 36, "magnetic_order": "antiferromagnetic"}, "notes_on_the_results": {"notes": ["The free electrons' plasma energy is 4.85 eV (4.5 along a, 4.9 along b and 5.2 along c). The plasmon is given for light polarised along c, where the crystal conducts best. That polarisation's ε₁ first rises through zero at 3.67 eV, but with an ε₂ of 11 that is too damped to count as a plasmon. The lowest zero that is sharp, or has little loss, is the plasmon at 23.50 eV.", "For light polarised along c, the ε₂ of the transitions between bands is already over 1 at 0.3 eV, the lowest energy that is looked at, so no onset is given. A clear window, in which it stays under 1 just above the plasmon, is looked for only where the plasmon lies under 5 eV.", "At 633 nm, depending on the polarisation, it reflects 72% along a, 71% along b and 68% along c, a contrast of 4 points.", "The absorption of a small sphere of it in water has no strong, clear peak between 0.5 and 5 eV, but rises to 44 μm² per μm³ by 5 eV. The sphere's plasmon needs ε₁ near −3.5 and a small ε₂.", "From 5.17 eV to 8 eV, the highest that is looked at, ε₁ is negative for one polarisation and positive for another, and that is the widest of several such stretches. But to count as hyperbolic it has to be larger in size than ε₂ in both, and no such range is 0.05 eV wide. Within that stretch it comes nearest at 6.56 eV, where ε is 2.9 + 8.2i along a, 2.0 + 9.6i along b and −1.3 + 8.5i along c.", "The order of its spins splits polarisations that the structure makes alike, so its contrast between polarisations and any hyperbolic range may owe something to that order, and aren't given as values.", "The remaining notes are on the crystal's structure and ground state.", "Another structure of this formula, one from the Materials Project in space group P6/mmm, lies 21 meV per atom below the crystal."]}, "run_times": {"this_property": ["r²SCAN single point with independent-particle optics (12 atoms, 1,024 k-points, 256-point k-mesh for the optics, 98 bands, k·p interpolation between the k-points, spin-polarised): 47 s on 16 vCPUs (AMD EPYC)."]}}